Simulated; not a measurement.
{"formula": "Ca3TeO6", "space_group": "R-3", "property": "relaxed structure and formation energy", "method": {"name": "r²SCAN", "program": "dft", "known_error": "On oxides and halides in our tests, it missed measured formation enthalpies by 0.07 eV per atom and volumes by 1% on average. Its competing phases and elements may have used any of our builds. Put on one zero, their energies agreed within 0.13 meV per atom in nine of ten, but about one magnetic run in fifty ended in another state."}, "notes": ["A learned potential took the relaxation's first steps, and DFT finished it. No distortion of lower symmetry was looked for, except any that an order of spins or orbitals brings, so the crystal may be unstable against one.", "The values with spin–orbit coupling rest on a further run, with no atom moved. All the others leave it out.", "The hull is built from a list of measured and predicted phases of these elements, in the same method. Most of those were relaxed by a learned potential and then loosely by DFT, which in a few left the potential's cell as it was.", "A label such as Ca1 counts that element's sites, in the structure's order.", "The formation energy is relative to fcc Ca, trigonal Te and O₂ molecules.", "The gap in r²SCAN is typically 20 to 30% too narrow, by our tests."], "caution": "Some of these results are doubtful; see the notes after them.", "structure": {"cell": {"a": 5.771, "c": 13.804}, "sites": [["Ca", "3a", 0, 0, 0], ["Ca", "6c", 0, 0, 0.2691], ["Te", "3b", 0, 0, 0.5], ["O", "18f", 0.0421, 0.2887, 0.5821]], "relaxed_in": "r²SCAN", "before_relaxation": {"source": "a calculated one from the Alexandria database", "space_group": "R-3", "cell": {"a": 5.828, "c": 14.004}, "sites": [["Ca", "3a", 0, 0, 0], ["Ca", "6c", 0, 0, 0.271], ["Te", "3b", 0, 0, 0.5], ["O", "18f", 0.04, 0.2884, 0.5824]]}}, "values": {"formation_energy_eV_per_atom": -2.59, "energy_above_hull_meV_per_atom": 30, "cohesive_energy_eV_per_atom": 5.15, "band_gap_eV": 4.35, "gap_is_direct": false, "least_direct_gap_eV": 4.76, "density_g_per_cm3": 4.3, "volume_Å3_per_atom": 13.27, "magnetic_order": "none", "formation_energy_with_spin_orbit_eV_per_atom": -2.583, "band_gap_with_spin_orbit_eV": 4.36, "least_direct_gap_with_spin_orbit_eV": 4.77, "dimensions_of_bonding": 3, "is_polar": false, "nearest_neighbours_Å": {"Te–O": 1.93, "Ca–O": 2.3}, "neighbours": {"Ca1": "6 O at 2.30 Å [CaO₆ octahedron, angles 84 to 96°]", "Ca2": "9 O (3 at 2.32, 3 at 2.58 and 3 at 3.23 Å) [3 more O at 3.49 Å]", "Te": "6 O at 1.93 Å [TeO₆ octahedron]", "O": "1 Te at 1.93 Å and 4 Ca (3 at 2.30 to 2.58 and 1 at 3.23 Å)"}, "shortest_distances_of_other_pairs_Å": {"Ca–Te": 3.19, "Ca–Ca": 3.45}, "lowest_mixture_of_other_formulas": [{"formula": "Ca2TeO5", "space_group": "P2_1/c", "share_of_atoms": 0.8, "formation_energy_eV_per_atom": -2.377, "structure_is_by_analogy": true}, {"formula": "CaO", "space_group": "Fm-3m", "share_of_atoms": 0.2, "formation_energy_eV_per_atom": -3.219, "structure_is_from": "the Materials Project"}], "energy_above_that_mixture_meV_per_atom": -45}, "notes_on_the_results": {"notes": ["Through its 6 O, Ca1 shares faces with 2 Ca, edges with 6 Ca, and corners with 6 Te. Through its 9 O, Ca2 shares faces with 1 Ca and 1 Te, edges with 9 Ca and 3 Te, and corners with 6 Ca. Through its 6 O, Te shares faces with 2 Ca, edges with 6 Ca, and corners with 6 Ca.", "The crystal lies 30 meV per atom above another structure of this formula, one built by analogy with a form of Mg₃TeO₆, in space group R-3 too but with its atoms arranged differently. That structure has a formation energy of −2.620 eV per atom and 14.1 Å³ per atom, and is listed with 20 atoms in its primitive cell. On its own mesh of k-points, that structure's gap is 3.8 eV in r²SCAN.", "Another structure of this formula, one from the Materials Project in space group P2_1/c, lies 28 meV per atom below the crystal.", "No moments survive from a start with parallel spins.", "The band gap is indirect, from the zone-boundary point k = (0.5, 0, 0.5) to Γ. The least direct gap lies at Γ. Here k is in the reciprocal axes of the conventional cell."]}, "run_times": {"relaxation_and_ground_state": ["The learned potential PET-MAD, first guess at the structure, which DFT may not use (10 atoms): 10 s on 4 vCPUs (Intel Xeon).", "r²SCAN single point, 3 runs (10 atoms): from 8 s (4×4×4 k-mesh, spin-polarised) to 11 s (7×7×7 k-mesh) on 4 vCPUs, summing to 29 s.", "r²SCAN relaxation (10 atoms, 4×4×4 k-mesh, 5 steps): 29 s on 4 vCPUs (Intel Xeon).", "r²SCAN single point with band energies, 3 runs (10 atoms, 4×4×4 k-mesh): from 7 s (bands at 31 k-points) to 11 s (bands at 89 k-points) on 4 vCPUs (AMD EPYC), summing to 25 s.", "r²SCAN+SOC single point with band energies (10 atoms, 50 k-points, bands at 9 k-points): 12 s on 4 vCPUs (AMD EPYC).", "Together these used 7.0 vCPU-minutes."]}}